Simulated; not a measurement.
{"series": "Ru(cymene)(chd)* + O* → Ru(cyclo[C(C(CH3)2)CHCHC(CH3)CHCH])(chd)* + OH* (cymene is p-cymene, C10H14) (chd is 1,3-cyclohexadiene, C6H8), on the clean faces of conductors", "what_changes": "the face", "about": "These values are gathered from the members' own records, and the series may have further members that aren't given here. A pair of members is compared in the methods that have both. The methods disagree on it if two put it in opposite orders, each by more than any stated margin, and it's otherwise too close to tell if one is within that margin. Signs are counted likewise. A percentage is null where the mean size is within the margin. Agreement between methods doesn't show that they're right.", "quantities": [{"quantity": "the reaction's energy, in eV", "methods_and_checks": ["Plane-wave PAW DFT. rev-vdW-DF2 made the structures and vibrations, from starts that learned potentials proposed, and r²SCAN+rVV10, optB88-vdW and RPBE are single points on those structures. optB88-vdW is close kin to rev-vdW-DF2, so their agreement shows little, and RPBE has no dispersion, so it binds large fragments too weakly. A star marks what is adsorbed. Each fragment is alone in its cell on a clean face, where a film that grows is crowded and rough. Energies are electronic, with no zero-point energy unless they say so. Against 9 binding energies of H, O and small molecules on Ru, Rh and Ir, derived from measurements, the mean absolute error was 0.33 eV (29% of the mean size) in rev-vdW-DF2, 0.49 (43%) in r²SCAN+rVV10, 0.33 (29%) in optB88-vdW and 0.29 (25%) in RPBE. In rev-vdW-DF2, all of them were too strong. RPBE's error is mostly that of NH₃ and two alkanes, which it binds too weakly or not at all. In rev-vdW-DF2, 7 differences between them of over 0.2 eV (0.61 on average) were 25% off, and 100% had the right sign. So rev-vdW-DF2 missed our pass mark (0.2 eV and 25%, with differences under 50% off and 85% right in sign). Trends between faces are barely tested. No measured case had a halogen, a precursor or a large ligand, or was on Mo or a compound. In all 26 whole reactions that were checked against tabulated enthalpies (of metal halides, carbonyls and RuO₄), all four methods put the way from the gaseous precursor to the film too far uphill, by a mean 1.6 to 1.9 eV a molecule (47% to 57% of the mean size). Their spread doesn't show this error, and how it's shared among the steps is unknown."], "members": [{"member": "Ru(0001)", "note": "Ru(cymene)(chd)* is taken as it lands from the gas, with no full bond from its Ru to the slab. A form with one may be much lower, and may be the one in which it lands on another face. Ru(cyclo[C(C(CH3)2)CHCHC(CH3)CHCH])(chd)* has a ring that lies on the slab, and holds its Ru by only one carbon, so it's well on the way to splitting.", "rev-vdW-DF2": -1.79, "r²SCAN+rVV10": -2.01, "optB88-vdW": -1.61, "RPBE": -0.56}, {"member": "Ru(10-11)", "note": "Ru(cymene)(chd)* is taken as it lands from the gas, with no full bond from its Ru to the slab. A form with one may be much lower, and may be the one in which it lands on another face. Ru(cyclo[C(C(CH3)2)CHCHC(CH3)CHCH])(chd)* has a ring that lies on the slab, and holds its Ru by only one carbon, so it's well on the way to splitting.", "rev-vdW-DF2": -3.0, "r²SCAN+rVV10": -3.34, "optB88-vdW": -2.86, "RPBE": -1.71}], "agreement": {"margin": 0.05, "all methods but RPBE": {"on_each_member's_sign": {"agree": 2, "disagree": 0}, "on_each_pair's_order": {"agree": 1, "disagree": 0}}, "all methods": {"on_each_member's_sign": {"agree": 2, "disagree": 0}, "on_each_pair's_order": {"agree": 1, "disagree": 0}}, "r²SCAN+rVV10 against rev-vdW-DF2": {"on_each_member's_sign": {"agree": 2, "disagree": 0}, "on_each_pair's_order": {"agree": 1, "disagree": 0}, "mean_difference": -0.28, "mean_absolute_difference_as_percent_of_the_mean_size": 11.7, "mean_absolute_difference_in_changes_between_members_as_percent_of_their_mean_size": 9.9}, "optB88-vdW against rev-vdW-DF2": {"on_each_member's_sign": {"agree": 2, "disagree": 0}, "on_each_pair's_order": {"agree": 1, "disagree": 0}, "mean_difference": 0.16, "mean_absolute_difference_as_percent_of_the_mean_size": 6.7, "mean_absolute_difference_in_changes_between_members_as_percent_of_their_mean_size": 3.3}, "RPBE against rev-vdW-DF2": {"on_each_member's_sign": {"agree": 2, "disagree": 0}, "on_each_pair's_order": {"agree": 1, "disagree": 0}, "mean_difference": 1.26, "mean_absolute_difference_as_percent_of_the_mean_size": 52.6, "mean_absolute_difference_in_changes_between_members_as_percent_of_their_mean_size": 5.0}}}, {"quantity": "the barrier, as the rise from the reactants to the highest of them, the top and the products, in eV", "methods_and_checks": ["Plane-wave PAW DFT. rev-vdW-DF2 made the structures and vibrations, from starts that learned potentials proposed, and r²SCAN+rVV10, optB88-vdW and RPBE are single points on those structures. optB88-vdW is close kin to rev-vdW-DF2, so their agreement shows little, and RPBE has no dispersion, so it binds large fragments too weakly. A star marks what is adsorbed. Each fragment is alone in its cell on a clean face, where a film that grows is crowded and rough. Energies are electronic, with no zero-point energy unless they say so. Against 15 barriers of small molecules on Ru, Rh, Ir and NiAl, derived from measurements (three are those of functionals that match molecular beams, one of them RPBE), the mean absolute error was 0.41 eV (46% of the mean size) in rev-vdW-DF2, 0.50 (55%) in r²SCAN+rVV10, 0.35 (39%) in optB88-vdW and 0.16 (18%) in RPBE. On average rev-vdW-DF2 put the 7 from the gas 0.56 eV (77%) too low, the 5 splittings on the surface 0.29 eV (31%) too low and the 3 recombinations 0.28 eV (22%) too high. In rev-vdW-DF2, 29 differences between them of over 0.2 eV (0.87 on average) were 58% off, and 86% had the right sign. So rev-vdW-DF2 missed our pass mark (0.2 eV and 25%, with differences under 50% off and 85% right in sign). RPBE met it. Trends between faces are barely tested. No measured case had a halogen, a precursor or a large ligand, or was on Mo or a silicide. In all 26 whole reactions that were checked against tabulated enthalpies (of metal halides, carbonyls and RuO₄), all four methods put the way from the gaseous precursor to the film too far uphill, by a mean 1.6 to 1.9 eV a molecule (47% to 57% of the mean size). Their spread doesn't show this error, and how it's shared among the steps is unknown."], "members": [{"member": "Ru(0001)", "note": "Ru(cymene)(chd)* is taken as it lands from the gas, with no full bond from its Ru to the slab. A form with one may be much lower, and may be the one in which it lands on another face. Ru(cyclo[C(C(CH3)2)CHCHC(CH3)CHCH])(chd)* has a ring that lies on the slab, and holds its Ru by only one carbon, so it's well on the way to splitting.", "rev-vdW-DF2": 1.41, "r²SCAN+rVV10": 1.54, "optB88-vdW": 1.49, "RPBE": 1.62}, {"member": "Ru(10-11)", "note": "Ru(cymene)(chd)* is taken as it lands from the gas, with no full bond from its Ru to the slab. A form with one may be much lower, and may be the one in which it lands on another face. Ru(cyclo[C(C(CH3)2)CHCHC(CH3)CHCH])(chd)* has a ring that lies on the slab, and holds its Ru by only one carbon, so it's well on the way to splitting.", "rev-vdW-DF2": 1.4, "r²SCAN+rVV10": 1.41, "optB88-vdW": 1.44, "RPBE": 1.54}], "agreement": {"margin": 0.05, "all methods but RPBE": {"on_each_member's_sign": {"agree": 2, "disagree": 0}, "on_each_pair's_order": {"agree": 0, "disagree": 0, "too_close_to_tell": 1}}, "all methods": {"on_each_member's_sign": {"agree": 2, "disagree": 0}, "on_each_pair's_order": {"agree": 0, "disagree": 0, "too_close_to_tell": 1}}, "r²SCAN+rVV10 against rev-vdW-DF2": {"on_each_member's_sign": {"agree": 2, "disagree": 0}, "on_each_pair's_order": {"agree": 0, "disagree": 0, "too_close_to_tell": 1}, "mean_difference": 0.07, "mean_absolute_difference_as_percent_of_the_mean_size": 5.0, "mean_absolute_difference_in_changes_between_members_as_percent_of_their_mean_size": null}, "optB88-vdW against rev-vdW-DF2": {"on_each_member's_sign": {"agree": 2, "disagree": 0}, "on_each_pair's_order": {"agree": 0, "disagree": 0, "too_close_to_tell": 1}, "mean_difference": 0.06, "mean_absolute_difference_as_percent_of_the_mean_size": 4.3, "mean_absolute_difference_in_changes_between_members_as_percent_of_their_mean_size": null}, "RPBE against rev-vdW-DF2": {"on_each_member's_sign": {"agree": 2, "disagree": 0}, "on_each_pair's_order": {"agree": 0, "disagree": 0, "too_close_to_tell": 1}, "mean_difference": 0.175, "mean_absolute_difference_as_percent_of_the_mean_size": 12.5, "mean_absolute_difference_in_changes_between_members_as_percent_of_their_mean_size": null}}}]}